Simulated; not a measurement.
{"formula": "Fe2RuPt9", "space_group": "P4/mmm", "property": "Mössbauer parameters", "of": {"nucleus": "99Ru"}, "method": {"name": "r²SCAN", "program": "dft", "known_error": "In our tests its isomer shifts missed 11 measured ones by 0.06 mm/s on average, of a range of 1.9."}, "notes": ["The parameters are for atoms at rest. Velocities are for the γ ray of 89.4 keV. The coupling is eQVzz, for the excited level's tabulated quadrupole moment Q of +231 mb (Stone, IAEA, INDC(NDS)-0833, 2021).", "The hyperfine field rests on the calculated magnetic order, leaves out its orbital and dipolar parts, which can be as large, and isn't given as a value. In our tests on two oxides, with parallel spins, it was 0.9 and 2.9 times the measured one.", "The isomer shift is against Ru metal, from the density at the nucleus by a straight line that is fitted to the measured shifts of 11 sites. Four of those are complex ions, which we calculated in salts of our own choice. We haven't compared this nucleus's calculated couplings with measured ones.", "Spin–orbit coupling is left out, which can move the gradients at and beside Pt. In our tests it moved some heavy elements' by next to nothing, and Bi's in Bi₂Se₃ by over half.", "The gradients are those of the magnetic state, whose order, uneven filling of the orbitals or slight distortion can give a site a gradient or an asymmetry that the structure's symmetry forbids.", "The remaining notes are on the crystal's structure and ground state.", "r²SCAN puts the magnetic metals Cr, Fe and Co too low in energy beside many of their compounds, so one that has been made can seem unstable, most of all where that element is among its competing phases.", "The magnetic orders were compared without spin–orbit coupling, which is strong on Ru, and can change which is lowest.", "r²SCAN can give a metal moments that are too large, or that the real one lacks, and can choose the wrong order."], "caution": "Some of these results are doubtful; see the notes after them.", "structure": {"cell": {"a": 3.903, "c": 11.65}, "sites": [["Fe", "2g", 0, 0, 0.3343], ["Ru", "1a", 0, 0, 0], ["Pt", "1c", 0.5, 0.5, 0], ["Pt", "2e", 0, 0.5, 0.5], ["Pt", "2h", 0.5, 0.5, 0.3354], ["Pt", "4i", 0, 0.5, 0.1705]], "relaxed_in": "r²SCAN", "starting_structure": "a calculated one from the Alexandria database"}, "values": {"sites": {"Ru": {"isomer_shift_mm_per_s": -0.43, "quadrupole_coupling_mm_per_s": -0.19, "Vzz_1e21_V_per_m2": -2.43, "asymmetry": 0, "Vzz_axis": "along c", "contact_hyperfine_field_T": null}}}, "ground_state": {"method": "r²SCAN", "program": "dft", "energy_above_hull_meV_per_atom": 29, "magnetic_order": "antiferromagnetic"}, "notes_on_the_results": {"notes": ["At Ru, a coarser mesh of k-points changes the quadrupole coupling by 0.02 mm/s.", "At Ru the calculation gives a contact hyperfine field of size 37.4 T.", "By Löwdin's projections, Ru's d orbitals hold 7.11 electrons, and dxy + dx²−y² − (dxz + dyz)/2 − dz² is −0.07, with z along the axis of Vzz. These counts move charge from anions to cations, so they compare only between sites with like neighbours, and to about 0.03 electron. A positive imbalance makes Vzz more positive, but uneven p orbitals, which aren't counted, often outweigh it."]}, "run_times": {"this_property": ["r²SCAN single point with electric field gradients, 2 runs (24 atoms, spin-polarised): 72 s (294 k-points) and 2.4 min (512 k-points) on 16 vCPUs (AMD EPYC).", "r²SCAN single point (24 atoms, 294 k-points, spin-polarised): 1.9 min on 16 vCPUs (AMD EPYC).", "Together these used 88 vCPU-minutes."]}}